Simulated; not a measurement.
{"formula": "MnSn2S4", "space_group": "Imma", "property": "barrier to an atom's migration", "of": {"atom": "S", "mechanism": "interstitial", "path": "the easiest"}, "method": {"name": "r²SCAN in a supercell, on paths from nudged elastic bands in the learned potential PET-OMat", "program": "The DFT code, with UPET 0.3.1 and ASE 3.30 for the paths", "known_error": ""}, "notes": ["The barrier is the least energy, above the lowest form of one isolated interstitial, at which the hops that were found join into an endless path. The energy to make the interstitial, its binding to other defects, and zero-point motion are left out.", "The potential's own figures, the hops' lengths and the size corrections come from structures that the learned potential PET-OMat relaxed and DFT didn't. The potential was trained on PBE.", "Each energy has its own size correction, for the strain between the defect and its periodic copies, which the potential finds in a cell of 280 atoms.", "PET-OMat takes no spins as input, and learned mostly from parallel ones.", "An element's sites are numbered in the order in which the structure lists them.", "The search follows a limited number of forms and hops, and can miss a lower path.", "Fixed settings of the search for hops, unless a run says otherwise: BFGS relaxes the defect's forms to 0.015 eV/Å or for 150 steps, whichever comes first. Each hop is first relaxed halfway along, in up to 5 of the roomiest ways past the atoms in between. Only hops that may bear on a barrier, and a few more, get a band, by one of those ways. Another way gets one only if its middle lies below that band's top, so a lower way can be missed. A band starts with 5 to 9 images between its ends, and has springs of 1 eV/Å² and the improved tangent. FIRE moves it to 0.3 eV/Å or for 25 steps, and then, with its top image climbing and looser limits for the others, to 0.04 eV/Å or for 80 steps. A band that passes a resting place is split there. A top image that hasn't settled is then moved on its own, by BFGS. A hop is given up if its ends relax to other places, if over 0.12 eV/Å is left on its top image, or if an atom jumps over 2.2 Å between images. In a larger cell BFGS relaxes each form and saddle to 0.01 eV/Å or for 110 steps, with a saddle kept from moving along its unstable mode, or along its band if none is found. It counts as lost there if its fastest atom's distance to one of its 4 nearest neighbours changes by over 0.3 Å. Any band still running 120 minutes into the search is stopped, and so is any relaxation at 180 minutes.", "Fixed settings of the denser bands in PET-OMat: up to 12 hops that still have no saddle, and may decide the easiest path or the barrier that was asked for, get such bands from two starts, and keep the lower. Those have 7 to 35 images between their ends, whatever number the run has set, and springs of 5 eV/Å². FIRE moves them whole for up to 250 steps, and only then do their top images climb, by BFGS. They are given up 220 minutes into the search, and in this potential the search's other two limits on time are 180 minutes longer than usual.", "Fixed settings of DFT's correction of a hop: it takes up to 10 quasi-Newton steps, which start from the potential's force constants and move no atom over 0.2 Å. They end once the next is predicted to change the energy by under 0.02 eV, or 0.06 after the last that is allowed, and that change is added. A saddle whose first forces reach 0.15 eV/Å (rms) is also tested by a step off it, if any step is left.", "The values leave out spin–orbit coupling.", "The remaining notes are on the crystal's structure and ground state.", "Without a U, r²SCAN can turn an insulating sulfide or selenide with moments into a metal, as r²SCAN did GaV₄S₈ in our tests, though most such metals had no gap in HSE06 either.", "r²SCAN can give a metal moments that are too large, or that the real one lacks, and can choose the wrong order."], "caution": "Some of these results are doubtful; see the notes after them.", "structure": {"cell": {"a": 7.44, "b": 8.644, "c": 9.772}, "sites": [["Mn", "4c", 0.25, 0.25, 0.25], ["Sn", "4a", 0, 0, 0], ["Sn", "4e", 0, 0.25, 0.6846], ["S", "8h", 0, 0.0585, 0.2609], ["S", "8i", 0.2274, 0.25, -0.0144]], "relaxed_in": "r²SCAN", "starting_structure": "a calculated one from the Alexandria database"}, "values": {"barrier_eV": 0.3, "path_crosses_the_crystal": "in the ac plane", "hops_calculated_in_DFT": [{"between": "form A and form A", "atoms_move_by_Å": [1.66, 1.1, 1.08], "saddle_above_the_lowest_form_eV": 0.3}], "neighbours_of_the_atom_that_moves_farthest": {"at_the_limiting_saddle": "1 Mn at 2.34 Å and 4 Sn at 2.93 to 3.23 Å", "nearest_other_atom_there": "S at 2.40 Å", "nearest_Mn_there_had_they_not_moved": "1.88 Å"}, "size_correction_in_the_barrier_eV": -0.01, "by_the_learned_potential_alone": {"barrier_eV": 0.44, "energies_along_the_limiting_hop_without_size_correction_eV": [0.0, 0.06, 0.09, 0.44, 0.33, 0.11, 0.01], "limiting_hop_bows_by_Å": 0.0}}, "ground_state": {"method": "r²SCAN", "program": "dft", "energy_above_hull_meV_per_atom": 112, "magnetic_order": "ferromagnetic"}, "notes_on_the_results": {"notes": ["The supercell has 56 atoms and repeats every 11.4 Å, with the crystal's lattice held. The interstitial is neutral, since the crystal comes out as a metal. If the real one has a gap, its interstitial may be charged, and have another barrier.", "As the potential relaxes it, without DFT, the interstitial can rest in several forms. Form A is a pair of S atoms 2.12 Å apart, in place of one on a site of S1. Form B, which is 0.15 eV higher, is a pair of S atoms 1.94 Å apart, in place of one on a site of S2. Form C, which is 0.17 eV higher, is at (0.50, 0.01, 0.04), with 2 Sn at 2.73 to 2.84 Å and 1 S at 2.08 Å. Form D, which is 0.48 eV higher, is at (0.06, 0.16, 0.75), with 2 Sn at 2.69 to 2.77 Å and 1 S at 2.06 Å (1 atom of Sn has moved 1.6 Å).", "The path that was followed crosses the crystal along a. With other hops, which only the potential followed here and puts no higher than the limiting one, a path crosses the crystal in the ac plane.", "The supercell's net moment is 32.0 μB with the interstitial at rest, and 32.1 at the saddle. Each was started from one pattern of spins, and other states of the spins or orbitals, which weren't searched, could shift the barrier.", "On the potential's interstitial and saddle, r²SCAN found forces of 0.26 eV/Å (rms). Relaxing them in r²SCAN moved atoms by up to 0.20 Å. That took 4 steps for the interstitial and 4 steps for the saddle.", "Of 33 candidate hops, the potential has a finished band for 17. The search dropped 6 of the 33 beforehand, for lying over about 5 eV halfway or for sliding to another resting place. With no correction for the cell's size, it has the limiting hop's top at 0.44 eV. The lowest hops that this calculation left to the potential are one from form C to form C, of 0.81 Å, with its top at 0.27 eV; one from form A to form C, in which 2 atoms move together, by 2.09 and 1.08 Å, at 0.39 eV; one from form D to form D, of 0.82 Å along a, at 0.53 eV. Those with no finished band include one from form A to form B, in which 3 atoms move, by 2.42, 1.14 and 1.08 Å, whose roughly relaxed middle lies at 0.28 eV.", "No barrier is given for all three directions, since DFT didn't settle the saddle in 10 steps from the learned potential's structure.", "In the supercell the potential has 0.44 eV for the saddle that limits its own easiest path, and on the same structures, with no atom moved, a second potential, MACE-MPA-0, has 0.36 eV."]}, "run_times": {"this_property": ["The learned potential PET-OMat, relaxations and nudged elastic bands for an interstitial's hops, then single points of the smaller cell in MACE-MPA-0 (57 atoms, at least 17 paths, minima and saddles relaxed again with 281 atoms): 87 min on 16 vCPUs (AMD EPYC).", "The learned potential PET-OMat, finite-difference Hessian to precondition DFT's steps, 2 runs (57 atoms): 37 to 41 s each on 4 vCPUs (AMD EPYC).", "r²SCAN single point, 11 runs (57 atoms, 4×4×4 k-mesh, spin-polarised): 95 s to 6.4 min each on 16 vCPUs, summing to 42 min.", "Together these used 35 vCPU-hours."]}}